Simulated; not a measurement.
{"subject": "A step of wet etching: the Si–Cl bond of Si(SiH₃)₃–Cl, attacked in water by OH⁻, with 1 further water molecule", "context": "The cluster is a free molecule that stands for one site of silicon after a halogen's etch, with no lattice to hold it. The etchant is met in TMAH, KOH and ammonia baths. Clusters and etchants are crossed systematically, so this needn't be a workable etch, and one step's rate isn't a film's etch rate.", "cluster_smiles": "[SiH3][Si:1]([SiH3])([SiH3])[Cl:2]", "etchant_smiles": "[OH-:3]", "numbered_atoms": "1 is the centre, 2 leaves it, and 3 or an atom like it attacks. Protons on N, O, S and halogens are free to move, so the names are of the starting forms.", "total_charge": -1, "method": {"search": "A learned potential (OrbMol-v2), with a correction for the solvent that we fitted to DFT, searched at random for the complexes, intermediates and saddles, with protons passing directly or by way of the other molecules. It kept only paths on which the named etchant breaks the named bond, though a water may bind the centre too, and which leave the cluster's other bonds whole. So an attack by another of the molecules, on another bond or on a capping group may be faster. Most of that search ran on a quicker network that we taught to copy the potential, which then refined the lowest. All structures are closed shells, so no path by way of radicals, or of the solid's own electrons and holes, was searched.", "structures_and_vibrations": "B3LYP-D4 in PySCF, in a C-PCM continuum of water with SMD's radii (but at least 2 Å for metals), then converged the lowest candidates, followed each saddle downhill to both its ends by relaxations in short steps, and gave the vibrations, by differences of its forces. Its basis is def2-SVP on H to F, and def2-TZVP on heavier atoms without the main groups' f functions, with diffuse functions on N, chalcogens and halogens. Every structure, vibration and energy here is from DFT or beyond. ", "energies": "Final energies are single points by PySCF, in the def2-TZVPD basis with density fitting, in SMD's continuum of water at 25 °C, with SMD18's radii for Br and I and at least 2 Å for each metal. Elements past Kr have def2's scalar-relativistic core potentials, and there is no other relativity, no spin–orbit coupling and no counterpoise correction. The second continuum is C-PCM, with 1.2 times the van der Waals radii (1.32 Å for H, and at least 2.4 Å for metals) and no surface tensions. The values in a vacuum are on the same structures. There most ions with two or more negative charges don't bind their last electrons, which only the basis holds in. CCSD(T) is a composite estimate of its basis limit in a vacuum, with ωB97M-V's solvation energy added: Hartree–Fock in quadruple zeta, MP2's correlation extrapolated from triple and quadruple zeta (both by PySCF), and Psi4's DLPNO-CCSD(T) less its local MP2 in triple zeta, with its normal cut-offs, but for a tight one on pairs and looser ones on triples. The bases are jun-cc-pV(n+d)Z for H, B to F and Al to Cl, cc-pwCVnZ for the d block, and aug-cc-pwCVnZ less its highest diffuse shell for the heavier p block, with core potentials from Cu on. The d block's outer cores and the heavier p block's d shells are correlated, and other cores are frozen. On 14 small reactions of ours, the local approximation was 0.014 eV (0.6% of their mean size) from canonical CCSD(T) on average, and at most 0.04 eV (3%), and bound every complex a little too weakly.", "charges_and_bond_orders": "Charges, Wiberg's bond orders (both in intrinsic atomic orbitals) and frontier levels are ωB97M-V's in SMD. Atoms are numbered by their lines in that point's own structure, and angles are in degrees.", "free_energies": "A free energy adds to each method's energy the zero-point and thermal terms of a rigid rotor and harmonic oscillator, with Grimme's free-rotor entropy for soft modes, at 1 mol/L. Each state is the lowest arrangement that was found for it, with no symmetry number or entropy of conformers, so values are for one bond. Changes of conformer and of hydrogen bonds, the moves of protons away from an intermediate's centre or within the reactants' and products' complexes, and a metal's uptake of water are all taken to be fast.", "barriers_and_rates": "The barrier is the largest rise in free energy along the path, from the separate reactants, their complex, or any intermediate that is reached before that rise's top. B3LYP-D4, with estimated thermal terms, judges which minima off the path are so reached. But where such a minimum seemed deep enough to raise the barrier, and its way in lay within about 30 kJ/mol of that top, ωB97M-V at 25 °C settles it for all methods. Every method's barrier is along the path that is lowest by ωB97M-V, which needn't be its own lowest. Rates are Eyring's, with no tunnelling or recrossing. The continuum is that of pure water at 25 °C at every temperature, which is a rough stand-in for a hot or concentrated bath, and its own entropy is counted in the energy. Bringing molecules together costs a gas's entropy here, so a barrier from the separate reactants probably grows too fast with temperature, by roughly 15 kJ/mol in 100 K, and these rates give no reliable activation energy."}, "known_errors": "These calculations missed their check against measurements, in every method. On 31 measured rates of molecules in water, ωB97M-V's barriers are 13 kJ/mol (17%) off on average, which is over a hundredfold in rate. It orders 49 of 53 clearly different pairs of molecules' rates rightly, but its differences are about as far off as the measured ones are large. Against 19 etch rates of Si, Ge and their compounds, each taken as one site's barrier, it's 27 kJ/mol (30%) off, and orders only 16 of 21 clear pairs rightly, so it doesn't predict selectivities. Its 22 activation energies are 30 kJ/mol (51%) too low on average. No molecule tested an oxidation, fluoride's attack on Si, or any bond of Si or Ge but Si–O, and nothing tested HfO₂, ZrO₂, a low-k film or any III–V compound but AlN. The continuum alone hydrates a small ion too weakly, so with few waters the separate reactants lie too high, by tens of kJ/mol where there are none, and the levels above them are too low. The barrier can still be much higher, with so little water to carry a proton or hydrate the group that leaves. Water's own path also runs in such a bath, so a barrier above water's doesn't mean that this etchant slows the step. In our own tests, three new searches in place of the one, with an earlier and less thorough way of following them up, moved 102 barriers by 4 kJ/mol (6%) on average, 13 of them by over 10, and by at most 26. Converging and vibrating the structures again in a triple-zeta basis on every atom moved 21 smaller cases' barriers by 1.2 kJ/mol (1.4%) on average, and by at most 4. The forces leave out the grid's response. Adding it, on a finer grid, moved 34 structures' free energies by 0.3 kJ/mol on average (0.4% of a typical barrier), and by at most 3.", "separate_reactants": {"about": "The zero of every level is the cluster alone at 1 mol/L, and the etchant together with its waters at 1 mol/L, each in the continuum.", "cluster": {"centre": "Si2", "centre's_charge": 0.22, "centre's_neighbours": [{"atoms": "Si2–Cl5", "group": "Cl, which leaves", "length_ang": 2.128, "bond_order": 0.82, "charge": -0.38, "hydrogen_bonds_accepted": 0}, {"atoms": "Si2–Si1", "group": "SiH₃", "length_ang": 2.348, "bond_order": 0.97, "charge": 0.42, "angle_from_the_leaving_atom": 107}, {"atoms": "Si2–Si3", "group": "SiH₃", "length_ang": 2.348, "bond_order": 0.97, "charge": 0.41, "angle_from_the_leaving_atom": 106}, {"atoms": "Si2–Si4", "group": "SiH₃", "length_ang": 2.348, "bond_order": 0.97, "charge": 0.42, "angle_from_the_leaving_atom": 107}], "highest_filled_eV": -9.617, "lowest_empty_eV": 0.582}, "etchant_with_its_waters": {"molecules": "OH⁻ + H₂O", "highest_filled_eV": -9.357}}, "mechanism": "direct: no adduct of the new group was found to lie on the path", "lowest_path_found": [{"point": "the reactants' complex", "molecules": "Si₄H₉Cl + OH⁻ + H₂O", "free_energy_at_25_C_kJ_per_mol": {"ωB97M-V": 28.1, "PBE0-D3(BJ)": 32.4, "r²SCAN-D4": 28.3, "LC-ωPBE-D3(BJ)": 31.9, "CCSD(T)": 31.3, "ωB97M-V in C-PCM": 30.1}, "energy_without_thermal_terms_by_ωB97M-V_kJ_per_mol": -18.1, "centre": "Si2", "centre's_charge": 0.22, "centre's_neighbours": [{"atoms": "Si2–Cl5", "group": "Cl, which leaves", "length_ang": 2.142, "bond_order": 0.8, "charge": -0.39, "hydrogen_bonds_accepted": 0}, {"atoms": "Si2–Si1", "group": "SiH₃", "length_ang": 2.347, "bond_order": 0.97, "charge": 0.42, "angle_from_the_leaving_atom": 104}, {"atoms": "Si2–Si3", "group": "SiH₃", "length_ang": 2.349, "bond_order": 0.97, "charge": 0.41, "angle_from_the_leaving_atom": 104}, {"atoms": "Si2–Si4", "group": "SiH₃", "length_ang": 2.347, "bond_order": 0.97, "charge": 0.42, "angle_from_the_leaving_atom": 104}]}, {"point": "held point 1", "what": "No lower saddle was found for this part, in which Si2–O7 forms, Si2–Cl5 breaks and H18 moves from O7 to O6. In its place this is the structure relaxed with Si2–O7 held apart, from which DFT falls to the bonded side when it's let go.", "force_left_on_that_bond_eV_per_ang": 0.12, "free_energy_at_25_C_kJ_per_mol": {"ωB97M-V": 28.5, "PBE0-D3(BJ)": 33.4, "r²SCAN-D4": 28.7, "LC-ωPBE-D3(BJ)": 32.1, "CCSD(T)": 32.9, "ωB97M-V in C-PCM": 29.2}, "energy_without_thermal_terms_by_ωB97M-V_kJ_per_mol": -19.9, "centre": "Si2", "centre's_charge": 0.22, "centre's_neighbours": [{"atoms": "Si2–Cl5", "group": "Cl, which leaves", "length_ang": 2.144, "bond_order": 0.79, "charge": -0.4, "hydrogen_bonds_accepted": 0}, {"atoms": "Si2–Si1", "group": "SiH₃", "length_ang": 2.35, "bond_order": 0.97, "charge": 0.41, "angle_from_the_leaving_atom": 103}, {"atoms": "Si2–Si3", "group": "SiH₃", "length_ang": 2.354, "bond_order": 0.97, "charge": 0.42, "angle_from_the_leaving_atom": 107}, {"atoms": "Si2–Si4", "group": "SiH₃", "length_ang": 2.35, "bond_order": 0.97, "charge": 0.42, "angle_from_the_leaving_atom": 103}, {"atoms": "Si2–O7", "group": "OH₂", "length_ang": 3.366, "bond_order": 0, "charge": -0.88, "hydrogen_bonds_accepted": 0, "angle_from_the_leaving_atom": 176}]}, {"point": "the products' complex", "molecules": "Si₄H₁₀O + Cl⁻ + H₂O", "free_energy_at_25_C_kJ_per_mol": {"ωB97M-V": -103.2, "PBE0-D3(BJ)": -100.0, "r²SCAN-D4": -104.6, "LC-ωPBE-D3(BJ)": -97.3, "CCSD(T)": -102.7, "ωB97M-V in C-PCM": -129.2}, "energy_without_thermal_terms_by_ωB97M-V_kJ_per_mol": -154.4, "centre": "Si2", "centre's_charge": 0.52, "centre's_neighbours": [{"atoms": "Si2–Cl5", "group": "Cl, which leaves", "length_ang": 3.962, "bond_order": 0, "charge": -0.79, "hydrogen_bonds_accepted": 2}, {"atoms": "Si2–Si1", "group": "SiH₃", "length_ang": 2.353, "bond_order": 0.96, "charge": 0.35}, {"atoms": "Si2–Si3", "group": "SiH₃", "length_ang": 2.355, "bond_order": 0.95, "charge": 0.35}, {"atoms": "Si2–Si4", "group": "SiH₃", "length_ang": 2.351, "bond_order": 0.96, "charge": 0.37}, {"atoms": "Si2–O6", "group": "OH", "length_ang": 1.668, "bond_order": 0.76, "charge": -0.93, "hydrogen_bonds_accepted": 0}]}], "barrier": {"at_25_C_kJ_per_mol": {"ωB97M-V": 28.5, "PBE0-D3(BJ)": 33.4, "r²SCAN-D4": 28.7, "LC-ωPBE-D3(BJ)": 32.1, "CCSD(T)": 32.9, "ωB97M-V in C-PCM": 30.1}, "range_over_the_methods_kJ_per_mol": 4.9, "that_range_as_percent_of_ωB97M-V's_barrier": 17, "by_ωB97M-V_it_runs": "from the separate reactants to held point 1", "its_parts_by_ωB97M-V_kJ_per_mol": {"energy_in_a_vacuum": -84.8, "the_continuum": 64.9, "zero_point_energy": 6.5, "thermal_enthalpy": 0.7, "minus_T_times_entropy": 41.2}, "the_same_rise_by_the_structures'_B3LYP-D4_kJ_per_mol": 32.8}, "rates": [{"celsius": 25, "barrier_by_ωB97M-V_kJ_per_mol": 28.5, "log10_of_the_rate_per_second_with_1_mol_per_L_of_etchant": {"ωB97M-V": 7.8, "PBE0-D3(BJ)": 6.9, "r²SCAN-D4": 7.8, "LC-ωPBE-D3(BJ)": 7.2, "CCSD(T)": 7.0, "ωB97M-V in C-PCM": 7.5}, "log10_of_the_dilute_rate_constant_from_the_separate_reactants_by_ωB97M-V_L_per_mol_s": 7.8}, {"celsius": 80, "barrier_by_ωB97M-V_kJ_per_mol": 36.5, "log10_of_the_rate_per_second_with_1_mol_per_L_of_etchant": {"ωB97M-V": 7.5, "PBE0-D3(BJ)": 6.7, "r²SCAN-D4": 7.4, "LC-ωPBE-D3(BJ)": 6.9, "CCSD(T)": 6.8, "ωB97M-V in C-PCM": 7.3}}], "net_reaction": {"about": "That bond's reaction with the neutral reagent, between separate molecules in the continuum with no explicit water, each at 1 mol/L but for water, which is pure. Against eight measured equilibria, ωB97M-V's net reactions are 28 kJ/mol (109%) too favourable for the four in which HF replaces a borate's OH, and 6 (47%) off on average for the rest.", "smiles": "O + [SiH3][Si]([SiH3])([SiH3])Cl >> Cl + O[Si]([SiH3])([SiH3])[SiH3]", "free_energy_at_25_C_kJ_per_mol": {"ωB97M-V": 22.1, "PBE0-D3(BJ)": 27.0, "r²SCAN-D4": 20.6, "LC-ωPBE-D3(BJ)": 23.1, "CCSD(T)": 24.1, "ωB97M-V in C-PCM": 15.8}, "energy_without_thermal_terms_by_ωB97M-V_kJ_per_mol": 36.6}, "starts_in_the_search": 9847, "doubts": ["Some of these results are doubtful; see the notes after them."], "series": ["Si–Cl, with H or SiH₃ on the centre, in which what changes is the number of SiH₃ groups on the centre", "Si(SiH₃)₃–Cl with each etchant"], "structures_ang": {"the separate cluster": ["Si 0.657 1.879 1.065", "Si -0.379 0.236 -0.254", "Si 1.070 -0.647 -1.876", "Si -1.388 -1.443 1.040", "Cl -1.948 1.209 -1.313", "H -0.328 2.460 2.014", "H 1.196 2.957 0.197", "H 1.770 1.257 1.828", "H 1.616 0.451 -2.715", "H 2.188 -1.349 -1.195", "H 0.336 -1.608 -2.739", "H -2.103 -2.399 0.157", "H -0.334 -2.166 1.799", "H -2.352 -0.836 1.992"], "the reactants' complex": ["Si 0.144 1.661 -1.610", "Si 0.611 -0.528 -0.902", "Si -1.198 -1.994 -1.213", "Si 1.634 -0.822 1.189", "Cl 2.088 -1.201 -2.300", "O 0.086 2.092 1.683", "O -2.113 0.819 1.725", "H -1.110 2.184 -1.020", "H -0.017 1.601 -3.088", "H 1.280 2.563 -1.298", "H -1.751 -1.831 -2.582", "H -2.264 -1.715 -0.217", "H -0.728 -3.395 -1.045", "H 2.309 -2.149 1.149", "H 2.664 0.219 1.431", "H 0.643 -0.835 2.291", "H 0.512 1.922 2.534", "H -0.797 1.535 1.708", "H -1.992 -0.127 1.563"], "held point 1": ["Si -1.548 -1.086 -1.164", "Si 0.612 -0.175 -1.002", "Si 0.618 2.169 -1.215", "Si 1.950 -0.945 0.771", "Cl 1.600 -0.959 -2.737", "O -1.297 -1.065 2.606", "O -0.876 1.253 1.658", "H -1.933 -1.071 -2.600", "H -2.539 -0.298 -0.393", "H -1.555 -2.493 -0.687", "H 1.195 2.532 -2.537", "H 1.445 2.794 -0.152", "H -0.765 2.706 -1.142", "H 1.828 -0.091 1.975", "H 1.598 -2.346 1.115", "H 3.363 -0.914 0.304", "H -0.978 -1.778 2.035", "H -1.048 0.284 2.010", "H -1.670 1.484 1.155"], "the products' complex": ["Si 0.240 0.646 -1.845", "Si 0.062 0.505 0.497", "Si -1.874 -0.740 0.994", "Si -0.223 2.682 1.340", "Cl 3.202 -1.536 -0.793", "O 1.404 -0.173 1.220", "O 0.759 -3.503 -0.948", "H 1.474 1.356 -2.274", "H -0.931 1.436 -2.321", "H 0.188 -0.682 -2.508", "H -2.059 -0.893 2.463", "H -1.803 -2.102 0.395", "H -3.072 -0.051 0.442", "H -1.466 3.276 0.779", "H -0.340 2.671 2.824", "H 0.923 3.558 0.974", "H 2.036 -0.642 0.608", "H -0.032 -2.943 -0.936", "H 1.511 -2.866 -0.912"]}, "notes_on_the_results": {"doubts": ["The highest point of the climb is held point 1, and no saddle, so the barrier is only a rough one."]}, "run_times": ["search by a learned potential (OrbMol-v2) plus a model of solvation, 3 runs (14 to 19 atoms): 21 to 1,629 s each on 16 vCPUs (AMD EPYC).", "convergence of saddles, with the descents to their ends, by B3LYP-D4 in C-PCM water, in PySCF (19 atoms): 437 s on 8 vCPUs (Intel Xeon).", "relaxation of the lowest candidates by B3LYP-D4 in C-PCM water, in PySCF, 2 runs (19 atoms): 363 to 419 s each on 8 vCPUs (AMD EPYC, Intel Xeon).", "vibrations by B3LYP-D4 in C-PCM water, in PySCF, 5 runs (14 to 19 atoms): 125 to 436 s each on 16 vCPUs (AMD EPYC, Intel Xeon).", "relaxation of the lowest candidates by B3LYP-D4 in C-PCM water, in PySCF, 5 runs (2 to 15 atoms): 16 to 36 s each on 4 vCPUs (AMD EPYC).", "search by a learned potential (OrbMol-v2) plus a model of solvation, 3 runs (2 to 5 atoms): 9 to 234 s each on 4 vCPUs (AMD EPYC).", "vibrations by B3LYP-D4 in C-PCM water, in PySCF, 3 runs (2 to 5 atoms): 7 to 14 s each on 4 vCPUs (AMD EPYC).", "def2-TZVPD single points in PySCF, in four functionals in SMD water, and in ωB97M-V also in C-PCM and a vacuum, 8 runs (2 to 19 atoms): 9 to 369 s each on 4 vCPUs (AMD EPYC)."]}